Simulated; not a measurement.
{"material": "amorphous Hf₅₀Ta₅₀ oxide", "family": "amorphous high-κ oxides", "design": {"base": "Hf", "second": "Ta", "second_percent": 50, "third": null, "third_percent": 0, "fourth": null, "fourth_percent": 0, "nitrogen": 0}, "nominal_atomic_percent": {"Hf": 15.38, "O": 69.23, "Ta": 15.38}, "method": "The learned potential PET-MAD-S 1.6 cooled 6 melts of about 104 atoms (starting temperature 4500 K) at 98 to 99 K/ps, with its pressure corrected to DFT's, to 45% of their starting temperature, and then to 300 K in a few ps. r²SCAN+rVV10 then relaxed each glass's atoms and volume at 0 K. Springs kept the hot anions from pairing. So fast a quench leaves more disorder than a real glass has, and the composition may really crystallise or unmix. VASP then calculated the cells in r²SCAN+rVV10 at one k-point, without spin. A cell counts as relaxed if no force is over 0.15 eV/Å. A learned potential proposes how the ions follow a strain or a field, and directions in which it slides are pinned. That can leave one cell's modulus a fifth too high. The moduli are Voigt's averages, an upper bound. Neighbours are counted within 1.32 times the cation's usual distance to its three nearest anions, and their means are over the cations. The mean bond length averages each kind of bond's median. The formation energy is from the elements' crystals and molecules, whose runs had their own cutoff and k-meshes, with no correction. The electrons' responses are plain r²SCAN's. The spectrum is of independent electrons on a finer mesh, with the empty bands raised by HSE06's shift. Tauc's line is fitted where α is 30,000 to 200,000 per cm, and no gap is given where it ends well below the cells' lowest transitions. The index is at 633 nm, from ε∞ in a finite field, with that spectrum's dispersion.", "check_against_measurements": {"summary": "Against measurements on dense films and bulk glasses of oxides and oxynitrides, this method's mean error, and its root-mean-square error in a change, were: density 1% low and 5% (45 cases); Young's modulus 18% low and 21% (29 cases); index 1% high and 3% (34 cases); dielectric constant κ 3% low and 37% (76 cases); Tauc gap 13% low and 23% (31 cases, and 1 with no value). Over amorphous materials of all sorts, they were 1% high and 2% for 50 bond lengths, and 1% high and 13% for 53 coordination numbers. No formation energy or thermal conductivity was compared.", "properties": {"density": {"bar": "met", "least_change_taken_as_resolved": "12%"}, "Young's modulus": {"bar": "missed, with an error in a change of 21% (23% among films), against a bar of 11% and 64% for predicting no change", "least_change_taken_as_resolved": "26%"}, "refractive index": {"bar": "missed, with an error in a change of 4.1% among films, against a bar of 3.5% and 19% for predicting no change", "least_change_taken_as_resolved": "7%"}, "dielectric constant κ": {"bar": "missed, with an error in a change of 37% (45% among films), against a bar of 15% and 90% for predicting no change", "least_change_taken_as_resolved": "57%"}, "Tauc gap": {"bar": "missed, with an error in a change of 23%, against a bar of 9% and 39% for predicting no change", "least_change_taken_as_resolved": "26%"}, "mean bond length": {"bar": "missed, with an error in a change of 2.7% among films, against a bar of 2% and 22% for predicting no change", "least_change_taken_as_resolved": "4%"}, "mean coordination number": {"bar": "missed, with an error in a change of 13% (15% among films), against a bar of 10% and 69% for predicting no change", "least_change_taken_as_resolved": "17%"}}}, "density_g_per_cm3": {"mean": 8.71, "standard_error": 0.108, "cells": 6}, "youngs_modulus_gpa": {"mean": 128.861, "standard_error": 7.862, "cells": 6}, "refractive_index": {"mean": 2.146, "standard_error": 0.012, "cells": 4}, "static_dielectric_constant": {"mean": 20.295, "standard_error": 0.837, "cells": 4}, "tauc_gap_ev": {"mean": 4.682, "standard_error": 0.046, "cells": 4}, "mean_coordination": {"mean": 6.271, "standard_error": 0.05, "cells": 6}, "mean_bond_length_angstrom": {"mean": 2.052, "standard_error": 0.005, "cells": 6}, "formation_energy_ev_per_atom": {"mean": -3.357, "standard_error": 0.003, "cells": 6}, "reuss_lower_bound_on_youngs_modulus_gpa": 116.589, "neighbours": {"Hf": {"O": {"number": 6.562, "median_distance_angstrom": 2.113}}, "O": {"Hf": {"number": 1.458, "median_distance_angstrom": 2.113}, "Ta": {"number": 1.329, "median_distance_angstrom": 1.986}}, "Ta": {"O": {"number": 5.979, "median_distance_angstrom": 1.986}}}, "spectrum": {"note": "Near and below the gap it includes the defect states that so fast a quench leaves.", "photon_energy_ev": [3.7, 4.2, 4.7, 5.2, 5.7, 6.2, 6.7, 7.2, 7.7], "epsilon_2": [0.0, 0.0, 0.028, 0.484, 1.648, 3.261, 4.5, 4.998, 5.183]}, "notes_on_the_results": {"remarks": ["HSE06's highest filled and lowest empty levels at Γ, which may be a defect's, lie 4.85, 4.60, 4.57, 4.67 eV apart in the cells. It puts the six levels on each side of the gap 1.08 eV further apart, on average, than r²SCAN does.", "Tauc's line is fitted to the cells' mean r²SCAN spectrum of independent electrons, raised by that much, where α is 30,000 to 200,000 cm⁻¹. α first reaches 10,000 cm⁻¹ at 4.90 eV and 100,000 cm⁻¹ at 5.45 eV.", "The cells' own indices are 2.115, 2.173, 2.154, 2.143, and those cells' mean density is 8.837 g/cm³."]}, "run_times": ["melt and quench on the learned potential PET-MAD-S 1.6, 6 runs (104 atoms): 3,476 to 8,407 s each on 4 vCPUs (AMD EPYC, Intel Xeon).", "r²SCAN+rVV10 relaxation in VASP, 6 runs (104 atoms): 441 to 1,203 s each on 16 vCPUs (AMD EPYC, Intel Xeon).", "r²SCAN response to a field in VASP, 4 runs (104 atoms): 1,028 to 2,195 s each on 16 vCPUs (AMD EPYC, Intel Xeon).", "r²SCAN+rVV10 force constants in VASP, 4 runs (104 atoms): 610 to 829 s each on 16 vCPUs (AMD EPYC, Intel Xeon).", "r²SCAN+rVV10 elastic constants in VASP, 6 runs (104 atoms): 744 to 1,402 s each on 16 vCPUs (AMD EPYC, Intel Xeon).", "HSE06 levels in VASP, 4 runs (104 atoms): 183 to 385 s each on 16 vCPUs (AMD EPYC, Intel Xeon).", "r²SCAN optical spectrum in VASP, 4 runs (104 atoms): 587 to 793 s each on 16 vCPUs (AMD EPYC, Intel Xeon)."]}